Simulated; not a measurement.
{"property": "how strain changes a hop's barrier", "host": "bcc Ta", "formula": "Ta", "defect": "Cr on a site of Ta paired with a vacancy of Ta", "symbol": "Cr_Ta–v_Ta", "method": "Plane-wave PAW DFT, in a supercell of 128 sites with 4×4×4 k-points, Methfessel–Paxton smearing of 0.2 eV and the defect's own symmetry, at 0 K and without vibrations, dispersion or spin–orbit coupling. The starts are the lowest form and the highest saddle of the lowest path for long-range travel that a search with elastic bands had found in r²SCAN, without strain and with an older build. That path keeps the vacancy within 4.7 Å of the guest. PBEsol relaxed the atoms to 0.005 eV/Å without strain, and to 0.01 at each strain of the series. The saddle, to twice those forces, came from a minimum-mode search on 2×2×2 k-points that tested its curvature and order once but not its ends, and was mostly followed by relaxations across that mode and our own Newton steps along it. r²SCAN and RPBE each moved the atoms again, without strain. Each method has its own lattice and elastic constants, and its cutoff's middle is 390 eV in PBEsol, 570 eV in r²SCAN and 390 eV in RPBE. Each relaxed cell was searched for lower electronic states of that symmetry. A strained one starts from the unstrained structure and magnetic order, so another form may come lower under strain. Dipoles come from the stress less the perfect supercell's, averaged over the defect's own symmetry.", "known_error": "This kind missed its check against measurements. The main methods missed five measured migration volumes, all small and four of them in metals, by 93% of their mean size on average, and one in its sign. PBEsol came within 15% on average of ten activation volumes of diffusion in Cu, Ag, Au and Al, but those are mostly the vacancy's formation. Five interstitials' anisotropies at rest in bcc metals came within 4% on average, though four were measured only as one range. No compound or saddle's anisotropy was checked. The k-mesh suits the barrier and the migration volume, in which its error mostly cancels, but is coarse for each state's own relaxation volume and dipole. ", "definitions": "Strain and stress are positive in tension. The conventional cell's a lies along x and its b in the plane of x and y, and tensors are listed as xx, yy, zz, yz, xz and xy. The elastic dipole is minus the formation energy's slope in the strain, with the atoms' chemical potentials fixed. The relaxation volume is that energy's slope in the pressure, where 1 Å³ is 6.24 meV/GPa. It's the crystal's change of volume at a fixed number of sites. An atom's listed neighbours are only its nearest, and may leave out bonds that are over about a tenth longer. So these volumes and the series leave out the new site that a vacancy's atom may take elsewhere, which its formation volume and enthalpy would include. The barrier is the saddle's energy over the lowest form's, which needn't lie beside it, and leaves out the defect's formation. The migration dipole is the saddle's less the mean over the lowest form's orientations, and a positive migration volume means that pressure raises the barrier. Under biaxial strain the crystal is a film on the named plane with a free face, and under uniaxial stress a bar along the named direction with free sides, both by linear elasticity. Slopes are for the printed orientation under each equivalent plane or direction. The series takes at each sign the one that lowers the energy most, as if the defect could turn, and does so for the form and the saddle separately, so it gives the easiest copy of this hop, which needn't be enough for long-range travel. The barrier's slopes hold only while a strain splits the lowest form's orientations by less than kT.", "notes": ["At a biaxial strain of -2% in PBEsol, the saddle may have changed its form, as its spin moved."], "host_crystal": {"space_group": "Im-3m", "a_b_c_Å": {"PBEsol": [3.281, 3.281, 3.281], "r²SCAN": [3.304, 3.304, 3.304], "RPBE": [3.339, 3.339, 3.339]}, "volume_per_atom_Å3": {"PBEsol": 17.65, "r²SCAN": 18.04, "RPBE": 18.61}, "bulk_modulus_GPa": {"PBEsol": 206, "r²SCAN": 201, "RPBE": 186}, "elastic_constants_in_PBEsol_GPa": {"C11": 286, "C12": 166, "C44": 77}}, "lowest_form": {"structure_in_PBEsol": {"point_group_within_0.04_Å": "4mm", "in_words": "One Cr has 8 Ta at 2.70 to 2.75 Å, and lies on a site of Ta, which in the perfect crystal has 8 neighbours at a mean 2.84 Å. A site of Ta, which in the perfect crystal has 8 neighbours at a mean 2.84 Å, is empty, with 8 Ta at 2.67 Å from its middle.", "nearest_atoms_Å": ["Cr -1.68 0.00 0.00", "Ta 0.06 1.50 -1.50", "Ta 3.21 1.55 -1.55", "Ta 0.06 1.50 1.50", "Ta 3.21 1.55 1.55", "Ta 0.06 -1.50 -1.50", "Ta 0.06 -1.50 1.50", "Ta 3.21 -1.55 -1.55", "Ta 3.21 -1.55 1.55", "Ta -3.17 -1.59 -1.59", "Ta -3.17 -1.59 1.59", "Ta -3.17 1.59 -1.59", "Ta -3.17 1.59 1.59"]}, "Bader_charges_and_volumes_in_PBEsol": "Cr -0.29 e and 14.2 Å³", "elastic_dipole_eV": {"PBEsol": [-18.5, -18.4, -18.4, 0.0, 0.0, 0.0], "r²SCAN": [-19.0, -18.3, -18.3, 0.0, 0.0, 0.0], "RPBE": [-17.6, -17.2, -17.2, 0.0, 0.0, 0.0]}, "relaxation_volume_Å3": {"PBEsol": -14.4, "r²SCAN": -14.8, "RPBE": -14.9}}, "saddle": {"structure_in_PBEsol": {"point_group_within_0.04_Å": "-3m", "in_words": "One Cr lies between the sites, with 6 Ta at 2.70 Å. A site of Ta, which in the perfect crystal has 8 neighbours at a mean 2.84 Å, is empty, with 7 Ta at 2.66 to 2.78 Å from its middle. A second has the same distances. The largest moments, in μB, are 1.17 on Cr.", "nearest_atoms_Å": ["Cr 0.00 0.00 0.00", "Ta -2.35 -2.35 -0.72", "Ta 2.35 -0.72 -2.35", "Ta 2.35 2.35 0.72", "Ta 0.72 -2.35 2.35", "Ta -0.72 2.35 -2.35", "Ta -2.35 0.72 2.35", "Ta 2.47 -0.77 0.77", "Ta -2.47 0.77 -0.77", "Ta -0.77 2.47 0.77", "Ta 0.77 0.77 2.47", "Ta 0.77 -2.47 -0.77", "Ta -0.77 -0.77 -2.47", "Ta -2.39 -2.39 2.39", "Ta 2.39 2.39 -2.39"]}, "change_in_the_cell's_moment_μB": {"PBEsol": 0.8, "r²SCAN": 1.7, "RPBE": 1.3}, "guest's_moment_μB": {"PBEsol": 1.2, "r²SCAN": 2.9, "RPBE": 2.1}, "Bader_charges_and_volumes_in_PBEsol": "Cr -0.05 e and 15.8 Å³", "elastic_dipole_eV": {"PBEsol": [-15.2, -15.2, -15.2, -0.3, -0.3, 0.3], "r²SCAN": [-12.7, -12.7, -12.7, 0.5, 0.5, -0.5], "RPBE": [-13.2, -13.2, -13.2, -0.2, -0.2, 0.2]}, "relaxation_volume_Å3": {"PBEsol": -11.9, "r²SCAN": -10.2, "RPBE": -11.3}}, "hop": {"largest_moves_between_its_ends": "Cr by (1.7, 1.7, -1.7) Å", "barrier_eV": {"PBEsol": 1.42, "r²SCAN": 1.1, "RPBE": 1.23}, "migration_dipole_eV": {"PBEsol": [3.2, 3.2, 3.2, -0.3, -0.3, 0.3], "r²SCAN": [5.8, 5.8, 5.8, 0.5, 0.5, -0.5], "RPBE": [4.2, 4.2, 4.2, -0.2, -0.2, 0.2]}, "migration_volume_Å3": {"PBEsol": 2.5, "r²SCAN": 4.6, "RPBE": 3.6}, "slopes_of_the_barrier": {"meV_per_%_of_biaxial_strain": {"(1 1 0), (1 0 -1), (0 1 -1)": {"PBEsol": -25, "r²SCAN": -65, "RPBE": -37}, "(1 -1 0), (1 0 1), (0 1 1)": {"PBEsol": -37, "r²SCAN": -47, "RPBE": -45}}, "meV_per_%_of_strain_under_uniaxial_stress": {"[1 0 0], [0 1 0], [0 0 1]": {"PBEsol": -9, "r²SCAN": -15, "RPBE": -10}}}, "classical_rates_with_an_assumed_prefactor_of_1e13_per_s": {"at_400_°C": {"log10_of_hops_per_s": {"PBEsol": 2.4, "r²SCAN": 4.8, "RPBE": 3.8}, "factor_at_1_GPa_of_pressure": {"PBEsol": 0.76, "r²SCAN": 0.61, "RPBE": 0.68}, "range_of_the_methods_in_decades": 2.4}}}, "agreement_of_the_methods": "Each of the defect's volumes and slopes has 3 methods. Of the 6 that aren't close to zero, they agree on every sign, and their range is a median 31% of the largest size.", "series_in_PBEsol": {"hydrostatic_pressure": {"volume_change_%": [-1.5, 0.0, 1.5], "pressure_GPa": [3.18, 0.0, -3.0], "lowest_form": {"mean_distance_from_Cr_to_its_8_nearest_Ta_Å": [2.711, 2.724, 2.737], "mean_distance_from_an_empty_site_of_Ta_to_its_neighbours_Å": [2.654, 2.672, 2.691]}, "saddle": {"mean_distance_from_Cr_to_its_6_nearest_Ta_Å": [2.681, 2.697, 2.715], "mean_distance_from_an_empty_site_of_Ta_to_its_neighbours_less_any_that_has_left_its_site_Å": [2.704, 2.722, 2.74]}, "barrier_eV": [1.465, 1.418, 1.368]}, "biaxial_strain_on_(1 1 0)_unless_another_is_named": {"strain_%": [-2.0, -1.0, 0.0, 1.0, 2.0], "stress_GPa": [-6.45, -3.11, 0.0, 2.81, 5.25], "volume_change_per_unit_strain": 0.96, "lowest_form": {"plane": ["(0 1 -1)", "(0 1 -1)", null, "(1 1 0)", "(1 1 0)"], "mean_distance_from_Cr_to_its_8_nearest_Ta_Å": [2.705, 2.714, 2.724, 2.732, 2.739], "mean_distance_from_an_empty_site_of_Ta_to_its_neighbours_Å": [2.642, 2.657, 2.672, 2.682, 2.691]}, "saddle": {"plane": ["(1 1 0)", "(1 1 0)", null, "(1 -1 0)", "(1 -1 0)"], "mean_distance_from_Cr_to_its_6_nearest_Ta_Å": [2.658, 2.677, 2.697, 2.698, 2.695], "mean_distance_from_an_empty_site_of_Ta_to_its_neighbours_less_any_that_has_left_its_site_Å": [2.677, 2.7, 2.722, 2.723, 2.719]}, "barrier_eV": [1.433, 1.435, 1.418, 1.372, 1.311]}, "uniaxial_stress_along_[1 0 0]_unless_another_is_named": {"strain_%": [-1.0, 0.0, 1.0], "stress_GPa": [-1.66, 0.0, 1.61], "volume_change_per_unit_strain": 0.26, "lowest_form": {"direction": ["[1 0 0]", null, "[0 1 0]"], "mean_distance_from_Cr_to_its_8_nearest_Ta_Å": [2.72, 2.724, 2.725], "mean_distance_from_an_empty_site_of_Ta_to_its_neighbours_Å": [2.666, 2.672, 2.674]}, "saddle": {"mean_distance_from_Cr_to_its_6_nearest_Ta_Å": [2.694, 2.697, 2.7], "mean_distance_from_an_empty_site_of_Ta_to_its_neighbours_less_any_that_has_left_its_site_Å": [2.718, 2.722, 2.725]}, "barrier_eV": [1.423, 1.418, 1.406]}}, "run_times": ["PBEsol relaxation and search for lower states of the perfect supercell, in the DFT code (128 atoms): 106 s on 32 vCPUs (AMD EPYC).", "PBEsol relaxation and search for lower states, in the DFT code (127 atoms): 551 s on 32 vCPUs (AMD EPYC).", "PBEsol relaxations and searches for lower states under strain of the perfect supercell, in the DFT code, 6 runs (128 atoms): 295 to 1,106 s each on 32 vCPUs (AMD EPYC, Intel Xeon).", "PBEsol relaxations and searches for lower states under strain, in the DFT code, 3 runs (127 atoms): 804 to 3,975 s each on 32 vCPUs (AMD EPYC, Intel Xeon).", "PBEsol saddle search, in the DFT code (127 atoms): 3,552 s on 32 vCPUs (Intel Xeon).", "PBEsol saddle search and search for lower states, in the DFT code (127 atoms): 499 s on 32 vCPUs (AMD EPYC).", "PBEsol saddle searches and searches for lower states under strain, in the DFT code, 3 runs (127 atoms): 1,008 to 8,396 s each on 32 vCPUs (AMD EPYC, Intel Xeon).", "r²SCAN relaxation and search for lower states of the perfect supercell, in the DFT code (128 atoms): 339 s on 32 vCPUs (AMD EPYC).", "r²SCAN relaxation and search for lower states, in the DFT code (127 atoms): 4,592 s on 32 vCPUs (AMD EPYC).", "r²SCAN saddle search and search for lower states, in the DFT code (127 atoms): 1,254 s on 32 vCPUs (AMD EPYC 9755).", "RPBE relaxation and search for lower states of the perfect supercell, in the DFT code (128 atoms): 99 s on 32 vCPUs (AMD EPYC).", "RPBE relaxation and search for lower states, in the DFT code (127 atoms): 677 s on 32 vCPUs (AMD EPYC 9755).", "RPBE saddle search and search for lower states, in the DFT code (127 atoms): 734 s on 32 vCPUs (AMD EPYC 9755)."]}